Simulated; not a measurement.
{"formula": "MnPdS4", "space_group": "Imma", "property": "band gap and magnetic moments under pressure", "method": {"name": "r²SCAN, from cells of slightly less and more volume with the shape and atoms relaxed, at 0 K", "program": "dft", "known_error": "In our tests of r²SCAN on nine mostly stiff crystals without moments, the gap's dE/d ln V was on average 1.0 eV from the measured one and its dE/dP 7 meV per GPa, though a soft crystal's error per GPa can be many times that, and those tests say nothing of a magnet's slopes."}, "notes": ["The remaining notes are on the crystal's structure and ground state.", "r²SCAN can choose the wrong magnetic order, or give one to a crystal that really has none."], "caution": "The crystal's structure or ground state is in some doubt; see the notes after the results.", "structure": {"cell": {"a": 6.765, "b": 7.076, "c": 9.72}, "sites": [["Mn", "4c", 0.25, 0.25, 0.25], ["Pd", "4a", 0, 0, 0], ["S", "8h", 0, 0.0206, 0.2462], ["S", "8i", 0.2374, 0.25, 0.0093]], "relaxed_in": "r²SCAN", "starting_structure": "a calculated one from the Alexandria database"}, "values": {"gap_slope_with_pressure_meV_per_GPa": -51.3, "gap_slope_with_log_volume_eV": 2.58, "least_direct_gap_slope_with_log_volume_eV": 4.16, "log_moment_slope_with_log_volume": 0.75, "hydrostatic_bulk_modulus_GPa": 50.3}, "ground_state": {"method": "r²SCAN", "program": "dft", "energy_above_hull_meV_per_atom": 65, "band_gap_eV": 0.26, "magnetic_order": "antiferromagnetic"}, "notes_on_the_results": {"notes": ["With 1% less and more volume (steps of 0.01 in ln V), and the shape and atoms relaxed, in the same magnetic order, the pressure changes by +0.51 and −0.49 GPa, which is a bulk modulus of 50.3 GPa. Each 1% of volume changes a by 0.34%, b by 0.32% and c by 0.34%.", "The r²SCAN gap changes by −27 meV when squeezed and by +25 meV when stretched, so dE/d ln V is 2.58 eV and dE/dP is −51.3 meV per GPa.", "The least direct gap changes by −43 meV when squeezed and by +41 meV when stretched, so its dE/d ln V is 4.16 eV and its dE/dP is −82.7 meV per GPa.", "The integral of the spin density's size, which is 0.63 μB per atom, changes by −0.73% when squeezed and by +0.76% when stretched, so d ln m/d ln V is 0.75.", "The remaining notes are on the crystal's structure and ground state.", "Calculated moments can open a gap as narrow as this crystal's in one that is really a metal, as r²SCAN's do in TaSe₂, though a real gap may also be wider."]}, "run_times": {"this_property": ["r²SCAN relaxation in a fixed cell, 6 runs (24 atoms, 90 k-points, spin-polarised): from 32 s (1 step) to 74 s (3 steps) on 16 vCPUs (Intel Xeon), summing to 5.6 min.", "r²SCAN single point with band energies, 3 runs (24 atoms, 90 k-points, bands at 73 k-points, spin-polarised): 47 to 86 s each on 16 vCPUs (Intel Xeon), summing to 3.5 min.", "Together these used 2.4 vCPU-hours."]}}